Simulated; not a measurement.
{"series": "Loss of iBu from La(iBu)Z2 as a radical, in the gas", "what_changes": "the ligand Z, which stays", "about": "These values are gathered from the members' own records, and the series may have further members that aren't given here. A pair of members is compared in the methods that have both. The methods disagree on it if two put it in opposite orders, each by more than any stated margin, and it's otherwise too close to tell if one is within that margin. Signs are counted likewise. A percentage is null where the mean size is within the margin. Agreement between methods doesn't show that they're right.", "quantities": [{"quantity": "the reaction's enthalpy at 298 K, in kJ/mol", "methods_and_checks": ["Single points, in Gaussian bases, on PBE0-D3(BJ) structures, with shared vibrational and spin–orbit terms. CCSD(T) is in a triple-zeta basis, with MP2's correction to quadruple zeta. A member may never have been made. The check that follows covers only the members that are marked as within it. On 30 measured transition metals' bond enthalpies (nearly all to F, Cl or methyl, and none of them to Zr or Hf), ωB97M-V is off by a mean of 18 kJ/mol (4.8%), and passes the marks that were set beforehand."], "members": [{"member": "LaCp2(iBu) (Z = Cp)", "note": "CCSD(T) is unsure for LaCp2, whose T1 diagnostic is 0.070.", "ωB97M-V": 273.3, "PBE0-D3(BJ)": 250.1, "r²SCAN-D4": 239.2, "ωB97M(2)": 265.0, "CCSD(T)": 271.8}, {"member": "La(iBu)3 (Z = iBu, isobutyl)", "note": "The DFT code warned of La(iBu)2 in CCSD(T) (large singles), so that method's value is less sure.", "ωB97M-V": 288.6, "PBE0-D3(BJ)": 269.9, "r²SCAN-D4": 258.1, "ωB97M(2)": 278.4, "CCSD(T)": 279.3}, {"member": "La(iBu)Cl2 (Z = Cl)", "ωB97M-V": 288.1, "PBE0-D3(BJ)": 272.0, "r²SCAN-D4": 260.1, "ωB97M(2)": 279.7, "CCSD(T)": 278.4}], "agreement": {"margin": 4.0, "all methods": {"on_each_member's_sign": {"agree": 3, "disagree": 0}, "on_each_pair's_order": {"agree": 2, "disagree": 0, "too_close_to_tell": 1}}, "PBE0-D3(BJ) against ωB97M-V": {"on_each_member's_sign": {"agree": 3, "disagree": 0}, "on_each_pair's_order": {"agree": 2, "disagree": 0, "too_close_to_tell": 1}, "mean_difference": -19.3, "mean_absolute_difference_as_percent_of_the_mean_size": 6.8, "mean_absolute_difference_in_changes_between_members_as_percent_of_their_mean_size": 46.4}, "r²SCAN-D4 against ωB97M-V": {"on_each_member's_sign": {"agree": 3, "disagree": 0}, "on_each_pair's_order": {"agree": 2, "disagree": 0, "too_close_to_tell": 1}, "mean_difference": -30.9, "mean_absolute_difference_as_percent_of_the_mean_size": 10.9, "mean_absolute_difference_in_changes_between_members_as_percent_of_their_mean_size": 39.9}, "ωB97M(2) against ωB97M-V": {"on_each_member's_sign": {"agree": 3, "disagree": 0}, "on_each_pair's_order": {"agree": 2, "disagree": 0, "too_close_to_tell": 1}, "mean_difference": -8.97, "mean_absolute_difference_as_percent_of_the_mean_size": 3.2, "mean_absolute_difference_in_changes_between_members_as_percent_of_their_mean_size": 12.4}, "CCSD(T) against ωB97M-V": {"on_each_member's_sign": {"agree": 3, "disagree": 0}, "on_each_pair's_order": {"agree": 2, "disagree": 0, "too_close_to_tell": 1}, "mean_difference": -6.83, "mean_absolute_difference_as_percent_of_the_mean_size": 2.4, "mean_absolute_difference_in_changes_between_members_as_percent_of_their_mean_size": 53.6}}}, {"quantity": "the length of the bond that breaks, in Å", "methods_and_checks": ["Relaxed in PBE0-D3(BJ), in the DFT code. On 33 measured gas-phase bond lengths, PBE0-D3(BJ) is off by a mean of 0.009 Å (0.5%), and passes the marks that were set beforehand."], "members": [{"member": "LaCp2(iBu) (Z = Cp)", "PBE0-D3(BJ)": 2.485}, {"member": "La(iBu)3 (Z = iBu, isobutyl)", "PBE0-D3(BJ)": 2.474}, {"member": "La(iBu)Cl2 (Z = Cl)", "PBE0-D3(BJ)": 2.412}]}]}